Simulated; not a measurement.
{"formula": "Sc6TaO12", "space_group": "R-3", "property": "orbital make-up of the electronic states", "method": {"name": "r²SCAN, with Löwdin's projections of the states", "program": "our DFT code", "known_error": "In our tests on 61 crystals, our DFT code and VASP agreed within 0.05 eV on a centre and 1 point on a share nine times in ten, but another choice of orbitals often changes a share by 10 to 60% of itself, and typically moves a centre by 0.1 eV, or by 0.3 for an early metal's d and 0.7 for a metal's p."}, "notes": ["Our DFT code projects the states on free atoms' orbitals, made orthogonal by Löwdin's method, and our own script averages over energy, so counts and shares are approximate.", "A shell's centre is the mean energy of the middle 80% of its filled states, over all its element's atoms, and its marks are the means around their 10% and 90% points. Its count includes its share of the bonds, so a formally empty shell has one too.", "What a shell has below the lowest energy that is counted, as in the 2s bands of N, O and F, is left out, so its count can be short.", "Energies are from the Fermi level, and states are counted down to −12 eV. A shell may have gaps between its marks, so its centre is a mean and needn't be a level. Weight in a distant band can pull a mark far out, and the centre too.", "Densities of states are of both spins, and are converged to about 5%, except beside narrow peaks and in dips. Those at the Fermi level are averaged over about 0.1 eV, so beside a steep edge they take in its tail.", "The rest of the states lies in shells that aren't named, such as most elements' outer s, or in no orbital, as between the atoms. Most metals' empty p shells aren't projected on, so their neighbours' counts and shares take in part of that weight.", "The d shell of Sc is wide enough to take in part of the neighbours' states, so its weight in the filled states and at the Fermi level can be too high.", "These states are calculated without spin–orbit coupling, which would split Ta 5d.", "The remaining notes are on the crystal's structure and ground state.", "Without a U, r²SCAN can turn an insulating oxide or halide with moments into a metal.", "r²SCAN can give a metal moments that are too large, or that the real one lacks, and can choose the wrong order."], "caution": "The crystal's structure or ground state is in some doubt; see the notes after the results.", "structure": {"cell": {"a": 9.285, "c": 8.728}, "sites": [["Sc", "18f", 0.035, 0.2513, 0.642], ["Ta", "3a", 0, 0, 0], ["O", "18f", 0.0257, 0.1928, 0.8801], ["O", "18f", 0.0258, 0.2146, 0.394]], "relaxed_in": "r²SCAN", "starting_structure": "a calculated one from the Alexandria database"}, "values": {"filled_shells": {"Sc 3d": {"electrons_per_atom": 1.2, "centre_eV": -2.33, "lower_mark_eV": -3.8, "upper_mark_eV": -0.8}, "Ta 5d": {"electrons_per_atom": 2.3, "centre_eV": -3.58, "lower_mark_eV": -4.2, "upper_mark_eV": -1.7}, "O 2p": {"electrons_per_atom": 4.9, "centre_eV": -1.88, "lower_mark_eV": -3.7, "upper_mark_eV": -0.4}}, "states_at_the_fermi_level_per_eV_per_atom": 0.43, "mean_states_per_eV_per_atom_in_ranges_from_the_fermi_level": {"−1.5 to 0 eV": 0.97, "−0.3 to 0 eV": 0.83, "0 to 0.3 eV": 0.18, "0 to 1.5 eV": 0.037}, "shares_at_the_fermi_level_percent": {"O 2p": 95, "Sc 3d": 3, "the rest": 2}, "states_at_the_fermi_level_per_eV_per_atom_of_its_element": {"Sc 3d": 0.043, "Ta 5d": 0.03, "O 2p": 0.64}}, "ground_state": {"method": "r²SCAN", "program": "our DFT code", "energy_above_hull_meV_per_atom": 67, "magnetic_order": "ferromagnetic", "kind_of_order_is_decided_in_this_method": false}, "notes_on_the_results": {"notes": ["Within 1.5 eV of the Fermi level the density of states, per eV and atom and averaged over about 0.1 eV, is highest (1.11) at −0.70 eV. Within 1.5 eV of the Fermi level it is lowest (0.000) at the upper end of that range.", "The remaining notes are on the crystal's structure and ground state.", "The magnetic order is undecided, since no order with opposed spins was tried.", "The ground state's Fermi level lies about 0.2 eV below a gap of about 4.5 eV, with 1 hole between them for every 19 atoms."]}, "run_times": {"this_property": ["Our DFT code, r²SCAN single point with density of states (19 atoms, 6×6×6 k-mesh, 11×11×11 k-mesh for the density of states, spin-polarised): 73 s on 16 vCPUs (AMD EPYC)."]}}